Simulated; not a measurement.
{"formula": "ZrS2", "space_group": "P-3m1", "property": "relaxed structure and ground state", "method": {"name": "LDA", "program": "dft", "in_general": "The crystal is relaxed with density functional theory in a plane-wave PAW code, using LDA, the local density approximation, with spin. DFT starts from a learned potential's guess (PET-MAD or PET-OMat) where that lies near the starting structure, and from the starting structure too where the guess goes far. A few collinear magnetic orders are tried wherever a moment survives, and the relaxation keeps the starting symmetry unless such an order lowers it. All this is at 0 K, for perfectly ordered crystals, without zero-point energy, spin–orbit coupling, a Hubbard U or long-range dispersion forces.", "caveats": ["Its PAW files were made for PBE, and in tests two programs' LDA formation energies typically differed by 0.01 eV per atom, and by 0.02 in oxides."]}, "values": {"volume_Å3_per_atom": 21.09, "density_g_per_cm3": 4.08, "formation_energy_eV_per_atom": -1.604, "band_gap_eV": 0.47, "least_direct_gap_eV": 1.3, "magnetic_order": "none"}, "structure": {"cell": {"a": 3.595, "c": 5.653}, "sites": [["Zr", "1a", 0, 0, 0], ["S", "2d", "1/3", "2/3", 0.2568]], "relaxed_in": "LDA", "starting_structure": "a calculated one from the Materials Project", "before_relaxation": {"space_group": "P-3m1", "cell": {"a": 3.691, "c": 6.041}, "sites": [["Zr", "1a", 0, 0, 0], ["S", "2d", "1/3", "2/3", 0.2379]]}}, "notes_on_the_results": {"notes": ["Relaxed ZrS₂: space group P-3m1, 3 atoms in the primitive cell, 21.09 Å³ per atom, 4.08 g/cm³", "Neighbours: Zr has 6 S at 2.53 Å [ZrS₆ octahedron]. S has 3 Zr at 2.53 Å. The shortest Zr–Zr distance is 3.59 Å.", "The strongest bonds, judged by their lengths, form layers, and the shortest contact between those is S–S at 3.44 Å.", "Formation energy: −1.604 eV per atom, from ω-Zr (space group P6/mmm; LDA puts this form 15 meV per atom lower than hcp Zr) and orthorhombic S₈ (space group Fddd).", "Magnetism: no moments survive from a start with parallel spins.", "Band gap (LDA): 0.47 eV, indirect, from Γ to L. The least direct gap is 1.30 eV, at Γ."]}, "run_times": {"this_calculation": ["LDA single point, 2 runs (3 atoms): 2 s (196 k-points, spin-polarised) and 2 s (864 k-points) on 4 vCPUs (Intel Xeon).", "LDA relaxation, 2 runs (3 atoms): 6 s (320 k-points, 8 steps) and 10 s (756 k-points, 5 steps) on 4 vCPUs (Intel Xeon).", "LDA single point with band energies, 3 runs (3 atoms, 450 k-points): from 2 s (bands at 27 k-points) to 4 s (bands at 255 k-points) on 4 vCPUs (Intel Xeon), summing to 8 s.", "Together these used 1.9 vCPU-minutes."]}}